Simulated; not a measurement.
{"formula": "NiCu3", "space_group": "Fm-3m", "property": "relaxed structure and formation energy", "method": {"name": "r²SCAN", "program": "dft", "known_error": "On alloys and other crystals with few anions or none in our tests, it missed measured formation enthalpies by 0.05 eV per atom and volumes by 1.5% on average. Its competing phases and elements may have used any of our builds. Put on one zero, their energies agreed within 0.13 meV per atom in nine of ten, but about one magnetic run in fifty ended in another state."}, "notes": ["A learned potential took the relaxation's first steps, and DFT finished it. No distortion of lower symmetry was looked for, except any that an order of spins or orbitals brings, so the crystal may be unstable against one.", "The hull is built from a list of measured and predicted phases of these elements, in the same method. Most of those were relaxed by a learned potential and then loosely by DFT, which in a few left the potential's cell as it was.", "In our tests the cohesive energies of 22 transition metals missed by 0.4 eV per atom on average, and a compound carries its elements' errors in proportion.", "The states at the Fermi level are averaged over about 0.1 eV.", "A label such as Cu1 counts that element's sites, in the structure's order.", "The formation energy is relative to ferromagnetic fcc Ni and fcc Cu."], "caution": "Some of these results are doubtful; see the notes after them.", "values": {"formation_energy_eV_per_atom": 0.06, "energy_above_hull_meV_per_atom": 60, "cohesive_energy_eV_per_atom": 4.02, "band_gap_eV": 0.0, "states_at_fermi_level_per_eV_per_atom": 0.42, "unenhanced_sommerfeld_coefficient_mJ_per_K2_per_mol_of_atoms": 0.98, "density_g_per_cm3": 9.27, "volume_Å3_per_atom": 11.16, "magnetic_order": "none", "dimensions_of_bonding": 3, "is_polar": false, "nearest_neighbours_Å": {"Cu–Cu": 2.44, "Ni–Cu": 2.44}, "neighbours": {"Ni": "14 Cu (8 at 2.44 and 6 at 2.82 Å)", "Cu1": "8 Cu at 2.44 Å and 6 Ni at 2.82 Å", "Cu2": "10 Cu (4 at 2.44 and 6 at 2.82 Å) and 4 Ni at 2.44 Å"}, "shortest_distances_of_other_pairs_Å": {"Ni–Ni": 3.98}, "lowest_mixture_of_other_formulas": [{"formula": "Cu", "share_of_atoms": 0.75}, {"formula": "Ni", "share_of_atoms": 0.25}], "energy_above_that_mixture_meV_per_atom": 60}, "measured": ["Measured on Cu0.75Ni0.25 (alloy, Fm-3m): band gap 0 eV (metallic, no gap)."], "structure": {"cell": {"a": 5.631}, "sites": [["Ni", "4a", 0, 0, 0], ["Cu", "4b", 0.5, 0.5, 0.5], ["Cu", "8c", 0.25, 0.25, 0.25]], "relaxed_in": "r²SCAN", "before_relaxation": {"source": "a calculated one from the Open Quantum Materials Database", "space_group": "Fm-3m", "cell": {"a": 5.683}, "sites": [["Ni", "4a", 0, 0, 0], ["Cu", "4b", 0.5, 0.5, 0.5], ["Cu", "8c", 0.25, 0.25, 0.25]]}}, "notes_on_the_results": {"notes": ["In a separate calculation of its elastic constants at 0 K, a strain lowered the structure's energy, so it came out mechanically unstable. These values are for it undistorted.", "Another structure of this formula, one built by analogy with a form of PdCu₃, in space group P4/mmm, lies 35 meV per atom below the crystal. That structure has a formation energy of 0.025 eV per atom and 11.1 Å³ per atom, and is listed with 28 atoms in its primitive cell. On its own mesh of k-points, that structure's gap is zero in r²SCAN.", "No lower state came from starting with parallel or opposed spins."]}, "run_times": {"relaxation_and_ground_state": ["The learned potential PET-OMat, first guess at the structure, which DFT may not use (4 atoms): 8 s on 4 vCPUs (Intel Xeon).", "r²SCAN single point, 8 runs: from 5 s (4 atoms, 9×9×9 k-mesh, light settings) to 18 s (8 atoms, 512 k-points, spin-polarised, light settings) on 4 vCPUs (AMD EPYC), summing to 71 s.", "r²SCAN relaxation, 2 runs (4 atoms): 9 s (9×9×9 k-mesh, 6 steps) and 14 s (17×17×17 k-mesh, 5 steps) on 4 vCPUs (AMD EPYC).", "r²SCAN single point with band energies (4 atoms, 1,024 k-points, bands at 177 k-points): 10 s on 4 vCPUs (AMD EPYC).", "Together these used 7.5 vCPU-minutes."]}}